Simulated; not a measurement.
{"formula": "MgPd3Ga2", "space_group": "P-3m1", "property": "relaxed structure and formation energy", "method": {"name": "r²SCAN", "program": "dft", "known_error": "On alloys and other crystals with few anions or none in our tests, it missed measured formation enthalpies by 0.05 eV per atom and volumes by 1.5% on average. Its competing phases and elements may have used any of our builds. Put on one zero, their energies agreed within 0.13 meV per atom in nine of ten, but about one magnetic run in fifty ended in another state."}, "notes": ["A learned potential took the relaxation's first steps, and DFT finished it. No distortion of lower symmetry was looked for, except any that an order of spins or orbitals brings, so the crystal may be unstable against one.", "The hull is built from a list of measured and predicted phases of these elements, in the same method. Most of those were relaxed by a learned potential and then loosely by DFT, which in a few left the potential's cell as it was.", "In our tests the cohesive energies of 22 transition metals missed by 0.4 eV per atom on average, and a compound carries its elements' errors in proportion.", "The states at the Fermi level are averaged over about 0.1 eV.", "A label such as Pd1 counts that element's sites, in the structure's order.", "The formation energy is relative to hcp Mg, fcc Pd (ferromagnetic in r²SCAN, unlike the real metal; the moments lower that metal by about 10 meV per Pd atom) and α-Ga.", "Our list of phases has no other structure of this formula, so none was compared."], "structure": {"cell": {"a": 4.37, "c": 10.728}, "sites": [["Mg", "2d", "1/3", "2/3", 0.1686], ["Pd", "2c", 0, 0, 0.26], ["Pd", "2d", "1/3", "2/3", 0.4253], ["Pd", "2d", "1/3", "2/3", 0.9186], ["Ga", "1a", 0, 0, 0], ["Ga", "1b", 0, 0, 0.5], ["Ga", "2d", "1/3", "2/3", 0.6732]], "relaxed_in": "r²SCAN", "before_relaxation": {"source": "a calculated one from the Alexandria database", "space_group": "P-3m1", "cell": {"a": 4.415, "c": 10.813}, "sites": [["Mg", "2d", "1/3", "2/3", 0.1682], ["Pd", "2c", 0, 0, 0.259], ["Pd", "2d", "1/3", "2/3", 0.4261], ["Pd", "2d", "1/3", "2/3", 0.9183], ["Ga", "1a", 0, 0, 0], ["Ga", "1b", 0, 0, 0.5], ["Ga", "2d", "1/3", "2/3", 0.6729]]}}, "values": {"formation_energy_eV_per_atom": -0.668, "energy_above_hull_meV_per_atom": 24, "cohesive_energy_eV_per_atom": 3.95, "band_gap_eV": 0.0, "states_at_fermi_level_per_eV_per_atom": 0.36, "unenhanced_sommerfeld_coefficient_mJ_per_K2_per_mol_of_atoms": 0.84, "density_g_per_cm3": 9.04, "volume_Å3_per_atom": 14.79, "magnetic_order": "none", "dimensions_of_bonding": 3, "is_polar": false, "nearest_neighbours_Å": {"Pd–Ga": 2.58, "Mg–Pd": 2.68}, "neighbours": {"Mg": "8 Pd at 2.68 to 2.75 Å and 6 Ga (3 at 3.04 and 3 at 3.10 Å)", "Pd1": "5 Ga (1 at 2.58, 3 at 2.62 and 1 at 2.79 Å), 3 Mg at 2.71 Å and 6 Pd (3 at 3.08 and 3 at 3.17 Å)", "Pd2": "7 Ga (3 at 2.65, 1 at 2.66 and 3 at 2.74 Å), 1 Mg at 2.75 Å and 6 Pd (3 at 2.99 and 3 at 3.08 Å)", "Pd3": "4 Ga (1 at 2.63 and 3 at 2.67 Å), 4 Mg (1 at 2.68 and 3 at 2.69 Å) and 3 Pd at 3.07 Å", "Ga1": "8 Pd (6 at 2.67 and 2 at 2.79 Å) and 6 Mg at 3.10 Å", "Ga2": "8 Pd (2 at 2.58 and 6 at 2.65 Å) [cube]", "Ga3": "8 Pd at 2.62 to 2.74 Å and 3 Mg at 3.04 Å"}, "shortest_distances_of_other_pairs_Å": {"Ga–Ga": 3.13}, "lowest_mixture_of_other_formulas": [{"formula": "MgPd2Ga", "space_group": "Fm-3m", "share_of_atoms": 0.667, "formation_energy_eV_per_atom": -0.71, "structure_is_from": "the Materials Project"}, {"formula": "PdGa", "space_group": "P2_13", "share_of_atoms": 0.333, "formation_energy_eV_per_atom": -0.656, "structure_is_from": "the Materials Project"}], "energy_above_that_mixture_meV_per_atom": 24}, "notes_on_the_results": {"notes": ["The relaxed crystal is itself among the listed phases, one from Alexandria.", "No lower state came from starting with parallel spins."]}, "run_times": {"relaxation_and_ground_state": ["The learned potential PET-MAD, first guess at the structure, which DFT may not use (12 atoms): 13 s on 4 vCPUs (AMD EPYC).", "r²SCAN single point, 5 runs (12 atoms): from 9 s (81 k-points, spin-polarised) to 19 s (243 k-points, spin-polarised, light settings) on 4 vCPUs (Intel Xeon), summing to 67 s.", "r²SCAN relaxation (12 atoms, 243 k-points, 5 steps): 23 s on 4 vCPUs (Intel Xeon 6975P-C).", "r²SCAN single point with band energies (12 atoms, 243 k-points, bands at 139 k-points): 34 s on 4 vCPUs (Intel Xeon 6975P-C).", "Together these used 9.1 vCPU-minutes."]}}